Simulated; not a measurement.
{"fragment": "H", "formula": "H", "covered_by": "(MeCp)*, 3 in the cell, or 1.6 a nm²", "abbreviations": {"MeCp": "methylcyclopentadienyl, C6H7"}, "face": "Ir(211)", "about": "Part of a network of reactions for the thermal atomic layer deposition of Ir on itself. The slab was cut from the crystal at rev-vdW-DF2's lattice (a = 3.859 Å), and is 8.5 Å thick, with its lowest 50% of atoms held. It has (111) terraces three atoms wide, between (100) steps. In rev-vdW-DF2's tests of this slab with Cl, CO and an adatom, a finer k-mesh than the energies' moved an energy of adsorption by up to 0.008 eV (0.4%), a wider cell (where the site was the same) by 0.009 eV (0.5%), and more held layers by 0.02 eV (1.2%), where the percentages are of those energies' mean size.", "method": "Plane-wave PAW DFT in our DFT code. rev-vdW-DF2 made the structures and vibrations, from starts that learned potentials proposed, and r²SCAN+rVV10, optB88-vdW and RPBE are single points on those structures. optB88-vdW is close kin to rev-vdW-DF2, so their agreement shows little. RPBE has no dispersion, so it binds large fragments too weakly, to the slab and to each other. A star marks what is adsorbed. Energies are electronic, with no zero-point energy unless they say so. PET-MAD ran with D3 dispersion. The slab is Ir120, with its lowest 60 atoms held, in a cell of 1.82 nm² by 25 Å, with a dipole correction. Its k-mesh is 2×2 shifted for structures and 2×2 shifted for energies, which are extrapolated from a Gaussian smearing of 0.2 eV. Each energy had a search for lower electronic states. rev-vdW-DF2's also tested for a magnet, and the other methods have spin only where it found one. In a bond or a structure the slab's atoms are marked (s) and the layer's (l), and z is from the slab's highest atom under the layer alone. Atoms count as bonded within 1.22 times the sum of their covalent radii plus 0.1 Å, and hollows of different stacking aren't told apart. Wavenumbers are with the slab held still, so by the reduced mass the stretch of a bond to one of its atoms is too low, by up to about half where that atom is much the lighter. The layer is held still too, so the stretch of a heavy atom's bond to one of its light atoms can be several times too low. The layer's copies are spectators, and whatever the equation names is added to them. Every structure has that same count, which stay whole on the slab but are arranged anew, and its energy is taken against the layer alone, as its own search arranged it, which needn't be the lowest way. What is added can squeeze the spectators into the rest of a small cell, which can cost more than on a wide face at this coverage. Only a metal atom that is added, bare or in a complex, may bond to spectators, and not if one of its ligands is their like. Any other bond to one counts as another species, and so as another step. Whether such a layer would form, or last at a process's temperature, isn't tested here.", "the_layer_alone_in_rev-vdW-DF2": {"copies_by_their_bonds": {"C to 1 Ir (×5)": 2, "C to 1 Ir (×4)": 1}}, "known_errors": ["Against 9 binding energies of H, O and small molecules on Ru, Rh and Ir, derived from measurements, the mean absolute error was 0.33 eV (29% of the mean size) in rev-vdW-DF2, 0.49 (43%) in r²SCAN+rVV10, 0.33 (29%) in optB88-vdW and 0.29 (25%) in RPBE. In rev-vdW-DF2, all of them were too strong. RPBE's error is mostly that of NH₃ and two alkanes, which it binds too weakly or not at all. In rev-vdW-DF2, 7 differences between them of over 0.2 eV (0.61 on average) were 25% off, and 100% had the right sign. So rev-vdW-DF2 missed our pass mark (0.2 eV and 25%, with differences under 50% off and 85% right in sign). Trends between faces are barely tested. No measured case had a halogen, a precursor or a large ligand, or was on Mo or a compound.", "That check is of clean faces. Among spectators only two values were checked, water's binding among O on Ru and CO's barrier to burning among O on Rh (with 0.44 of a layer, against the measured 0.5), and the mean absolute error was 0.18 eV (20% of the mean size) in rev-vdW-DF2, 0.33 (37%) in r²SCAN+rVV10, 0.18 (21%) in optB88-vdW and 0.27 (30%) in RPBE. These are too few for a pass.", "A lower arrangement may exist. A fragment that is no step's reactant has seldom had such a start.", "Of 161 random states and tops on covered faces, a search twice as long from another seed found one lower by over 0.1 eV for 29 (18%), by 1.12 eV at most, and only a higher one for 25. It found one for 1 of the 2 that had none.", "In 14 random cases with no spin in the narrower cells, VASP's r²SCAN+rVV10 gave the saddles' heights over their two ends within 0.008 eV of this program's on average (1.0% of their mean size), and 0.04 eV at worst."], "search": "The learned potential PET-MAD relaxed 66 starts, and then 32 changes to the lowest. Some were set aside, as it bonded to a spectator (3 starts); a spectator broke up (3 starts). Another learned potential relaxed the lowest again. DFT relaxed 4 of the proposed structures.", "reaction": "0.5 H2(g) → H*", "its_energy_eV": {"covered": {"rev-vdW-DF2": -0.76, "r²SCAN+rVV10": -0.91, "optB88-vdW": -0.71, "RPBE": -0.63, "range": "0.28 eV, 37% of their mean size (0.20 eV without RPBE)", "signs": "agree"}, "clean": {"rev-vdW-DF2": -0.77, "r²SCAN+rVV10": -0.91, "optB88-vdW": -0.71, "RPBE": -0.65}}, "rise_from_the_clean_face_eV": {"rev-vdW-DF2": 0.01, "r²SCAN+rVV10": 0.01, "optB88-vdW": 0.01, "RPBE": 0.01, "range": "0.00 eV, of values near zero (0.00 eV without RPBE)", "signs": "too near zero to tell"}, "in_rev-vdW-DF2": {"bonded": "H to 2 Ir", "bonded_on_the_clean_face": "H to 2 Ir", "bonds_to_the_slab_Å": {"H1–Ir(s)": [1.79, 1.81]}, "bader_charge_e": -0.18, "work_function_eV": {"the_layer_alone": 4.12, "with_it": 4.13}, "wavenumbers_cm-1": "435 910 1379", "to_the_nearest_spectators_Å": ["H1–H(l) 3.46", "H1–H(l) 4.27", "H1–H(l) 4.48"], "structure_Å": "H1 0.00 0.00 1.00; Ir(s) -0.77 1.21 -0.08; Ir(s) -0.22 -1.44 -0.08; H(l) 0.11 3.00 2.71; H(l) 2.58 3.29 1.90; H(l) -3.32 -2.48 2.70"}, "notes": ["Some of the clean face's values are from a cell of another width."], "run_times": ["a search for a fragment's layers with the learned potential PET-MAD (224 atoms): 5,634 s on 16 vCPUs (AMD EPYC).", "anneals by molecular dynamics, and relaxations with a learned potential, and not DFT (159 atoms): 67 s on one shared H100.", "relaxations with a learned potential, and not DFT, 2 runs (159 to 160 atoms): 1 to 2 s each on one shared H100.", "rev-vdW-DF2 relaxation of a slab in our DFT code, 8 runs (159 to 160 atoms): 332 to 1,039 s each on 16 vCPUs (AMD EPYC, Intel Xeon).", "rev-vdW-DF2 single point on a slab in our DFT code, with a search for lower electronic states, 4 runs (159 to 160 atoms): 77 to 792 s each on 16 vCPUs (AMD EPYC, Intel Xeon).", "a search for a fragment's poses with the learned potential PET-MAD (121 atoms): 80 s on 16 vCPUs (Intel Xeon).", "a search for a fragment's poses among spectators with the learned potential PET-MAD (160 atoms): 687 s on 16 vCPUs (Intel Xeon).", "r²SCAN+rVV10 single point on a slab in our DFT code, with a search for lower electronic states, 2 runs (159 to 160 atoms): 339 to 550 s each on 16 vCPUs (AMD EPYC, Intel Xeon).", "optB88-vdW single point on a slab in our DFT code, with a search for lower electronic states, 2 runs (159 to 160 atoms): 195 to 210 s each on 16 vCPUs (Intel Xeon).", "RPBE single point on a slab in our DFT code, with a search for lower electronic states, 2 runs (159 to 160 atoms): 82 to 165 s each on 16 vCPUs (AMD EPYC, Intel Xeon).", "rev-vdW-DF2 force constants of an adsorbate by finite differences in our DFT code (160 atoms): 889 s on 16 vCPUs (Intel Xeon)."]}